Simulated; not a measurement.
{"formula": "Ca4Al2Si2O11", "space_group": "C2", "property": "dielectric response", "method": {"name": "r²SCAN perturbation theory, at 0 K", "program": "dft", "known_error": "In our tests against measurements, in r²SCAN, electronic permittivities of main-group and closed-shell compounds were typically 4% too high (65 crystals), and static ones under 20 were 4% off (85, mostly measured at room temperature)."}, "notes": ["The indices and the reflectance, at normal incidence, hold well below the gap and above the vibrations, and the polarisability is by Clausius and Mossotti's relation. A single permittivity is a mean over directions, and the single index and the reflectance follow from the mean electronic permittivity. The principal indices are listed lowest first, and the birefringence is their spread.", "Tensors have x along a and y in the plane of a and b, and a Born tensor is that of the atom at its site's listed position, with a row for each direction of the field. An element's sites are numbered in the structure's order.", "The listed frequencies are harmonic, at Γ and transverse, with each degenerate set given once. Stability away from Γ wasn't calculated.", "The static permittivity is for a cell that keeps its shape, so it leaves out any part from a piezoelectric strain.", "The remaining notes are on the crystal's structure and ground state.", "The gap in r²SCAN is typically 20 to 30% too narrow, by our tests."], "values": {"static_permittivity": 15.6, "electronic_permittivity": 3.21, "ionic_permittivity": 12.4, "refractive_index": 1.79, "principal_refractive_indices": [1.784, 1.785, 1.807], "birefringence": 0.023, "reflectance_below_the_gap": 0.081, "electronic_polarisability_Å3_per_formula_unit": 20.7, "static_permittivity_tensor": [[19.1, 0, 0.5], [0, 16.2, 0], [0.5, 0, 11.6]], "electronic_permittivity_tensor": [[3.19, 0, -0.01], [0, 3.18, 0], [-0.01, 0, 3.26]], "born_charges_e": [{"site": "Ca1", "mean": 2.49, "tensor": [[2.59, 0, -0.04], [0, 2.54, 0], [-0.05, 0, 2.35]]}, {"site": "Ca2", "mean": 2.53, "tensor": [[2.45, 0, -0.02], [0, 2.53, 0], [-0.02, 0, 2.61]]}, {"site": "Ca3", "mean": 2.46, "tensor": [[2.37, 0, -0.01], [0.02, 2.34, -0.08], [0, -0.11, 2.66]]}, {"site": "Al", "mean": 3.07, "tensor": [[3.1, 0, 0], [0.02, 3.07, -0.02], [0, -0.03, 3.02]]}, {"site": "Si", "mean": 3.11, "tensor": [[3.06, 0.11, -0.03], [0.1, 3.04, -0.07], [-0.02, -0.08, 3.23]]}, {"site": "O1", "mean": -2.12, "tensor": [[-2.32, 0, 0.11], [0, -1.98, 0], [0.18, 0, -2.06]]}, {"site": "O2", "mean": -2.04, "tensor": [[-1.93, 0.39, -0.22], [0.39, -2.18, 0.37], [-0.22, 0.34, -2.0]]}, {"site": "O3", "mean": -2.01, "tensor": [[-1.82, 0.34, -0.18], [0.34, -2.36, 0.33], [-0.15, 0.29, -1.83]]}, {"site": "O4", "mean": -1.92, "tensor": [[-1.55, -0.13, 0], [-0.13, -1.59, 0.14], [0, 0.13, -2.6]]}, {"site": "O5", "mean": -2.11, "tensor": [[-2.07, 0.13, -0.04], [0.16, -2.2, 0.11], [-0.07, 0.16, -2.05]]}, {"site": "O6", "mean": -2.02, "tensor": [[-2.51, 0.02, 0.44], [0.02, -1.66, -0.07], [0.4, -0.06, -1.88]]}], "infrared_active_frequencies_cm-1": [90, 101, 133, 136, 144, 155, 158, 168, 186, 187, 203, 209, 213, 213, 222, 224, 229, 254, 254, 257, 270, 283, 305, 313, 371, 376, 377, 386, 397, 413, 421, 451, 455, 465, 478, 491, 498, 514, 514, 526, 529, 558, 598, 646, 660, 796, 851, 852, 869, 870, 909, 919, 1058, 1083], "permittivity_that_each_adds": [0.04, 0.19, 2.87, 0.3, 0.2, 0.25, 0.84, 0.96, 1.28, 0.14, 0.06, 0.41, 0.06, 0.2, 0.54, 0.11, 0.03, 0.37, 0.13, 0.15, 0.02, 0.01, 0.55, 0.0, 0.19, 0.13, 0.08, 0.01, 0.02, 0.26, 0.34, 0.37, 0.14, 0.07, 0.03, 0.02, 0.33, 0.03, 0.03, 0.0, 0.01, 0.08, 0.0, 0.03, 0.05, 0.08, 0.08, 0.09, 0.08, 0.08, 0.01, 0.0, 0.01, 0.09], "other_optical_frequencies_cm-1": [], "highest_polar_longitudinal_frequency_cm-1": 1142}, "structure": {"cell": {"a": 9.146, "b": 5.206, "c": 9.125, "beta": 109.52}, "sites": [["Ca", "2a", 0, 0, 0], ["Ca", "2b", 0, 0.5685, 0.5], ["Ca", "4c", 0.2382, 0.5061, 0.2215], ["Al", "4c", 0.1277, 0.507, 0.8793], ["Si", "4c", 0.1095, 0.0157, 0.3389], ["O", "2a", 0, 0.5334, 0], ["O", "4c", 0.0163, 0.7931, 0.7535], ["O", "4c", 0.0203, 0.2893, 0.2812], ["O", "4c", 0.1662, 0.9541, 0.5193], ["O", "4c", 0.2249, 0.2251, 0.9906], ["O", "4c", 0.2483, 0.9957, 0.2622]], "relaxed_in": "r²SCAN", "starting_structure": "a calculated one from the Materials Cloud three-dimensional crystals database, as copied in the data set Massive Atomic Diversity"}, "ground_state": {"method": "r²SCAN", "program": "dft", "energy_above_hull_meV_per_atom": 34, "magnetic_order": "none"}, "notes_on_the_results": {"notes": ["Of the 12.4 that the ions add to the mean permittivity, 2.87 comes from the vibration at 133 cm⁻¹ (kinetic energy 58% Ca and 36% O) and 1.28 from that at 186 cm⁻¹ (67% Ca and 29% O). The lowest vibration that adds 0.1 or more is at 101 cm⁻¹ (77% O and 14% Ca), and adds 0.19. The polar vibrations' mean frequency, weighted by what each adds and taken over inverse squares, is 179 cm⁻¹.", "The lowest optical vibration's kinetic energy is 63% O and 32% Ca, and the highest one's 59% O and 39% Si."]}, "run_times": {"this_property": ["r²SCAN DFPT Γ-point phonons, permittivity and Born charges with their ground state (19 atoms, 64 k-points, further k-points of its own for the field's response): 36 s on 16 vCPUs (AMD EPYC)."]}}